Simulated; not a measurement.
{"formula": "C12H44Cl12In2N6O4", "space_group": "P-1", "property": "electric field gradients and quadrupole couplings", "method": {"name": "r²SCAN+rVV10", "program": "dft", "known_error": "In our tests on 74 crystals, 83 quadrupole couplings of various elements lay typically 10% from the measured ones, and within 25% four times in five, though small ones can be far off."}, "notes": ["The gradients are for atoms at rest. Vzz is the tensor's principal value of largest size. A coupling is the size of eQVzz/h, for the isotope's tabulated quadrupole moment Q (Stone, IAEA, INDC(NDS)-0833, 2021). A site's number counts its element's sites in the structure's order.", "Spin–orbit coupling is left out, which can move the gradients at and beside In. In our tests it moved some heavy elements' by next to nothing, and Bi's in Bi₂Se₃ by over half.", "Our tests had no ²H, and no ¹⁴N in a molecule. Where water or a CH₃, NH₃ or NH₄ group turns, a measured coupling is an average, and can be far smaller.", "The remaining notes are on the crystal's structure and ground state.", "In a crystal of molecules, the gap in r²SCAN+rVV10 was typically 35 to 45% narrower than by G₀W₀ in our tests."], "caution": "Some of these results are doubtful; see the notes after them.", "structure": {"cell": {"a": 7.752, "b": 9.954, "c": 11.714, "alpha": 91.83, "beta": 90.42, "gamma": 72.49}, "sites": [["N", "2i", 0.0505, 0.1998, 0.1835], ["N", "2i", 0.3108, 0.5208, 0.4869], ["N", "2i", 0.3145, 0.9368, 0.2343], ["H", "2i", -0.0201, 0.0875, 0.3145], ["H", "2i", 0.0043, 0.0227, 0.1065], ["H", "2i", 0.0854, 0.7444, 0.8288], ["H", "2i", 0.0442, 0.2367, 0.3618], ["H", "2i", 0.0891, 0.1259, 0.0129], ["H", "2i", 0.1276, 0.2674, 0.1705], ["H", "2i", 0.1855, 0.5802, 0.4592], ["H", "2i", 0.2347, 0.4518, 0.1396], ["H", "2i", 0.2353, 0.8718, 0.2481], ["H", "2i", 0.3343, 0.5561, 0.8588], ["H", "2i", 0.2832, 0.0138, 0.4049], ["H", "2i", 0.2949, 0.4312, 0.5225], ["H", "2i", 0.3067, 0.3414, 0.0433], ["H", "2i", 0.2868, 0.6249, 0.6475], ["H", "2i", 0.3214, 0.8961, 0.057], ["H", "2i", 0.3658, 0.114, 0.3089], ["H", "2i", 0.4301, 0.6723, 0.856], ["H", "2i", 0.3929, 0.0426, 0.1032], ["H", "2i", 0.3801, 0.4151, 0.3282], ["H", "2i", 0.3777, 0.7021, 0.5367], ["H", "2i", 0.4461, 0.876, 0.2464], ["H", "2i", 0.4341, 0.5757, 0.3445], ["In", "2i", 0.1356, 0.2517, 0.7316], ["C", "2i", 0.0755, 0.1468, 0.3022], ["C", "2i", 0.1018, 0.0811, 0.0973], ["C", "2i", 0.2675, 0.0566, 0.32], ["C", "2i", 0.2923, 0.9877, 0.1151], ["C", "2i", 0.3786, 0.6035, 0.5749], ["C", "2i", 0.4346, 0.4792, 0.3866], ["O", "2i", 0.3152, 0.6546, 0.8419], ["O", "2i", 0.2974, 0.3516, 0.1267], ["Cl", "2i", 0.0132, 0.5036, 0.6702], ["Cl", "2i", 0.0674, 0.8218, 0.4093], ["Cl", "2i", 0.114, 0.6959, 0.1223], ["Cl", "2i", 0.2787, 0.0048, 0.7966], ["Cl", "2i", 0.3575, 0.3281, 0.8646], ["Cl", "2i", 0.3751, 0.2098, 0.5759]], "relaxed_in": "r²SCAN+rVV10", "starting_structure": "a measured one from the Crystallography Open Database"}, "values": {"sites": {"N1": {"Vzz_1e21_V_per_m2": -2.52, "asymmetry": 0.84, "isotope": "14N", "quadrupole_coupling_size_MHz": 1.25, "highest_NQR_line_MHz": 1.2}, "N2": {"Vzz_1e21_V_per_m2": -2.01, "asymmetry": 0.94, "isotope": "14N", "quadrupole_coupling_size_MHz": 0.992, "highest_NQR_line_MHz": 0.977}, "N3": {"Vzz_1e21_V_per_m2": -1.74, "asymmetry": 0.7, "isotope": "14N", "quadrupole_coupling_size_MHz": 0.859, "highest_NQR_line_MHz": 0.794}, "H1": {"Vzz_1e21_V_per_m2": 2.57, "asymmetry": 0.05, "isotope": "2H", "quadrupole_coupling_size_MHz": 0.178, "highest_NQR_line_MHz": 0.136}, "H2": {"Vzz_1e21_V_per_m2": 2.58, "asymmetry": 0.06, "isotope": "2H", "quadrupole_coupling_size_MHz": 0.178, "highest_NQR_line_MHz": 0.136}, "H3": {"Vzz_1e21_V_per_m2": 2.3, "asymmetry": 0.02, "isotope": "2H", "quadrupole_coupling_size_MHz": 0.159, "highest_NQR_line_MHz": 0.12}, "H4": {"Vzz_1e21_V_per_m2": 2.7, "asymmetry": 0.05, "isotope": "2H", "quadrupole_coupling_size_MHz": 0.187, "highest_NQR_line_MHz": 0.142}, "H5": {"Vzz_1e21_V_per_m2": 2.6, "asymmetry": 0.06, "isotope": "2H", "quadrupole_coupling_size_MHz": 0.18, "highest_NQR_line_MHz": 0.138}, "H6": {"Vzz_1e21_V_per_m2": 2.41, "asymmetry": 0.03, "isotope": "2H", "quadrupole_coupling_size_MHz": 0.167, "highest_NQR_line_MHz": 0.127}, "H7": {"Vzz_1e21_V_per_m2": 2.88, "asymmetry": 0.05, "isotope": "2H", "quadrupole_coupling_size_MHz": 0.199, "highest_NQR_line_MHz": 0.152}, "H8": {"Vzz_1e21_V_per_m2": 3.77, "asymmetry": 0.1, "isotope": "2H", "quadrupole_coupling_size_MHz": 0.261, "highest_NQR_line_MHz": 0.202}, "H9": {"Vzz_1e21_V_per_m2": 2.82, "asymmetry": 0.02, "isotope": "2H", "quadrupole_coupling_size_MHz": 0.195, "highest_NQR_line_MHz": 0.147}, "H10": {"Vzz_1e21_V_per_m2": 3.85, "asymmetry": 0.13, "isotope": "2H", "quadrupole_coupling_size_MHz": 0.266, "highest_NQR_line_MHz": 0.209}, "H11": {"Vzz_1e21_V_per_m2": 2.69, "asymmetry": 0.07, "isotope": "2H", "quadrupole_coupling_size_MHz": 0.186, "highest_NQR_line_MHz": 0.143}, "H12": {"Vzz_1e21_V_per_m2": 2.64, "asymmetry": 0.03, "isotope": "2H", "quadrupole_coupling_size_MHz": 0.182, "highest_NQR_line_MHz": 0.138}, "H13": {"Vzz_1e21_V_per_m2": 3.58, "asymmetry": 0.11, "isotope": "2H", "quadrupole_coupling_size_MHz": 0.247, "highest_NQR_line_MHz": 0.192}, "H14": {"Vzz_1e21_V_per_m2": 2.66, "asymmetry": 0.04, "isotope": "2H", "quadrupole_coupling_size_MHz": 0.184, "highest_NQR_line_MHz": 0.14}, "H15": {"Vzz_1e21_V_per_m2": 2.69, "asymmetry": 0.06, "isotope": "2H", "quadrupole_coupling_size_MHz": 0.186, "highest_NQR_line_MHz": 0.142}, "H16": {"Vzz_1e21_V_per_m2": 2.65, "asymmetry": 0.07, "isotope": "2H", "quadrupole_coupling_size_MHz": 0.183, "highest_NQR_line_MHz": 0.141}, "H17": {"Vzz_1e21_V_per_m2": 3.94, "asymmetry": 0.12, "isotope": "2H", "quadrupole_coupling_size_MHz": 0.272, "highest_NQR_line_MHz": 0.212}, "H18": {"Vzz_1e21_V_per_m2": 2.64, "asymmetry": 0.06, "isotope": "2H", "quadrupole_coupling_size_MHz": 0.182, "highest_NQR_line_MHz": 0.14}, "H19": {"Vzz_1e21_V_per_m2": 2.69, "asymmetry": 0.05, "isotope": "2H", "quadrupole_coupling_size_MHz": 0.186, "highest_NQR_line_MHz": 0.142}, "H20": {"Vzz_1e21_V_per_m2": 2.63, "asymmetry": 0.07, "isotope": "2H", "quadrupole_coupling_size_MHz": 0.182, "highest_NQR_line_MHz": 0.14}, "H21": {"Vzz_1e21_V_per_m2": 2.96, "asymmetry": 0.01, "isotope": "2H", "quadrupole_coupling_size_MHz": 0.205, "highest_NQR_line_MHz": 0.154}, "H22": {"Vzz_1e21_V_per_m2": 2.62, "asymmetry": 0.07, "isotope": "2H", "quadrupole_coupling_size_MHz": 0.181, "highest_NQR_line_MHz": 0.139}, "In": {"Vzz_1e21_V_per_m2": 1.63, "asymmetry": 0.71, "isotope": "115In", "quadrupole_coupling_size_MHz": 30.4, "highest_NQR_line_MHz": 4.85}, "C1": {"Vzz_1e21_V_per_m2": 3.89, "asymmetry": 0.39}, "C2": {"Vzz_1e21_V_per_m2": 3.75, "asymmetry": 0.39}, "C3": {"Vzz_1e21_V_per_m2": 4.0, "asymmetry": 0.33}, "C4": {"Vzz_1e21_V_per_m2": 3.88, "asymmetry": 0.31}, "C5": {"Vzz_1e21_V_per_m2": 3.91, "asymmetry": 0.44}, "C6": {"Vzz_1e21_V_per_m2": 3.71, "asymmetry": 0.31}, "O1": {"Vzz_1e21_V_per_m2": -15.3, "asymmetry": 0.73, "isotope": "17O", "quadrupole_coupling_size_MHz": 9.46, "highest_NQR_line_MHz": 2.62}, "O2": {"Vzz_1e21_V_per_m2": -12.9, "asymmetry": 0.86, "isotope": "17O", "quadrupole_coupling_size_MHz": 8.01, "highest_NQR_line_MHz": 2.17}, "Cl1": {"Vzz_1e21_V_per_m2": 10.5, "asymmetry": 0.08, "Vzz_axis": "towards a neighbouring In", "isotope": "35Cl", "quadrupole_coupling_size_MHz": 20.7, "highest_NQR_line_MHz": 10.4}, "Cl2": {"Vzz_1e21_V_per_m2": 10.1, "asymmetry": 0.2, "Vzz_axis": "towards a neighbouring In", "isotope": "35Cl", "quadrupole_coupling_size_MHz": 19.9, "highest_NQR_line_MHz": 10.0}, "Cl3": {"Vzz_1e21_V_per_m2": 10.3, "asymmetry": 0.22, "Vzz_axis": "towards a neighbouring In", "isotope": "35Cl", "quadrupole_coupling_size_MHz": 20.4, "highest_NQR_line_MHz": 10.3}, "Cl4": {"Vzz_1e21_V_per_m2": 11.7, "asymmetry": 0.13, "Vzz_axis": "towards a neighbouring In", "isotope": "35Cl", "quadrupole_coupling_size_MHz": 23.2, "highest_NQR_line_MHz": 11.6}, "Cl5": {"Vzz_1e21_V_per_m2": 8.99, "asymmetry": 0.11, "Vzz_axis": "at 59° to the line to its nearest atom, an H", "isotope": "35Cl", "quadrupole_coupling_size_MHz": 17.8, "highest_NQR_line_MHz": 8.9}, "Cl6": {"Vzz_1e21_V_per_m2": 9.64, "asymmetry": 0.32, "Vzz_axis": "at 82° to the line to its nearest atom, an H", "isotope": "35Cl", "quadrupole_coupling_size_MHz": 19.1, "highest_NQR_line_MHz": 9.69}}}, "ground_state": {"method": "r²SCAN+rVV10", "program": "dft", "energy_above_hull_meV_per_atom": 84, "magnetic_order": "none"}, "notes_on_the_results": {"notes": ["By Löwdin's projections, Cl1's p orbital along the axis of Vzz holds 1.74 electrons, and the two across it 1.93 each on average; Cl3's p orbital along the axis of Vzz holds 1.73 electrons, and the two across it 1.92 each on average; Cl4's p orbital along the axis of Vzz holds 1.72 electrons, and the two across it 1.93 each on average. These counts move charge from anions to cations, so they compare only between sites with like neighbours, and to about 0.03 electron. In our tests such counts followed large changes of a gradient, but not always those of about 10%.", "Where the asymmetry is near 1, Vzz's sign and axis say little."]}, "run_times": {"this_property": ["r²SCAN+rVV10 single point with electric field gradients (80 atoms, 60 k-points): 31 s on 16 vCPUs (Intel Xeon).", "r²SCAN+rVV10 single point (80 atoms, 60 k-points): 1.7 min on 16 vCPUs (Intel Xeon).", "Together these used 35 vCPU-minutes."]}}